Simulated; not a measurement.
{"formula": "C3H12BiCl3N6S3", "space_group": "Cc", "property": "spin–orbit splittings at the band edges", "method": {"name": "r²SCAN with spin–orbit coupling", "program": "dft", "known_error": "In our tests on 11 semiconductors with no atom heavier than tellurium, r²SCAN's split-off energies were typically 5% under the measured ones (in Carrier and Wei, arXiv:cond-mat/0403409), while its gaps are usually too narrow, and its spin splittings have had only one test against measurement (Sakano et al., arXiv:1205.3005)."}, "notes": ["The bands, and so the gap, were made self-consistent with spin–orbit coupling, with no atom moved.", "Coordinates of k are in the reciprocal axes of the conventional cell.", "The remaining notes are on the crystal's structure and ground state.", "Without spin–orbit coupling, the gap in r²SCAN+rVV10 of a compound of Pb, Bi or Po can be far wider than the real one, as it is in PbTe and Bi₂Te₃.", "With spin–orbit coupling a gap in r²SCAN+rVV10 is usually too narrow, so it needn't be nearer the real one than the gap without."], "structure": {"cell": {"a": 8.327, "b": 11.834, "c": 15.157, "beta": 91.91}, "sites": [["Bi", "4a", -0.003, 0.0654, 0.0026], ["C", "4a", 0.0659, 0.2182, 0.1943], ["C", "4a", 0.4096, 0.078, 0.9561], ["C", "4a", 0.4248, 0.2833, 0.3022], ["N", "4a", 0.0193, 0.2965, 0.7704], ["N", "4a", 0.1135, 0.1301, 0.2419], ["N", "4a", 0.3899, 0.3734, 0.2538], ["N", "4a", 0.4643, 0.208, 0.7275], ["N", "4a", 0.4721, 0.1753, 0.9825], ["N", "4a", 0.4743, 0.0182, 0.4827], ["H", "4a", 0.0736, 0.2858, 0.712], ["H", "4a", 0.0609, 0.1113, 0.2996], ["H", "4a", 0.0684, 0.3543, 0.8123], ["H", "4a", 0.0689, 0.3228, 0.5249], ["H", "4a", 0.0716, 0.4811, 0.0251], ["H", "4a", 0.1905, 0.074, 0.2165], ["H", "4a", 0.3179, 0.4341, 0.2776], ["H", "4a", 0.445, 0.3878, 0.1959], ["H", "4a", 0.411, 0.2238, 0.7855], ["H", "4a", 0.4085, 0.1525, 0.686], ["H", "4a", 0.4225, 0.2492, 0.9612], ["H", "4a", 0.425, 0.0929, 0.4628], ["S", "4a", 0.1428, 0.2421, 0.0913], ["S", "4a", 0.2436, 0.0775, 0.883], ["S", "4a", 0.3397, 0.2656, 0.4038], ["Cl", "4a", 0.154, 0.1015, 0.6016], ["Cl", "4a", 0.2527, 0.4248, 0.6204], ["Cl", "4a", 0.3358, 0.4072, 0.89]], "relaxed_in": "r²SCAN+rVV10", "starting_structure": "a measured one from the Crystallography Open Database"}, "values": {"r²SCAN_gap_without_the_coupling_eV": 3.43, "r²SCAN_gap_with_the_coupling_eV": 2.67, "valence_top_at": "near k = (0.5, 0.25, 0.25)", "conduction_bottom_at": "near k = (0.58, 0, 0.17)", "valence_spin_splitting_meV": 2, "conduction_spin_splitting_meV": 43}, "ground_state": {"method": "r²SCAN+rVV10", "program": "dft", "energy_above_hull_meV_per_atom": 79, "magnetic_order": "none"}, "notes_on_the_results": {"notes": ["Without the coupling, neither edge is a threefold level that lies clear of the other bands, so no split-off energy is given.", "Spins at the valence edge: the band's two branches lie 2.4 meV apart. The edge lies 0.168 Å⁻¹ from the zone-boundary point k = (0.5, 0.5, 0), where time reversal makes them meet, and 17 meV higher than the band there. That is more than the splitting, so the edge has been moved by something else, and no linear coefficient describes it.", "Spins at the conduction edge: the band's two branches lie 43 meV apart, with their spins along [0 1 0]. The edge is a valley away from the k-points at which time reversal makes them meet, so it has no linear coefficient. Of such points the band comes nearest to the edge at the zone-boundary point k = (0.5, 0.5, −0.5), 29 meV higher, near which its branches part by 2αk, with α of 0.11 eV Å roughly along [3 −3 −2], 0.08 roughly along [2 3 −2], and next to nothing at right angles to both."]}, "run_times": {"this_property": ["r²SCAN single point, 2 runs (56 atoms): 17 s (16 k-points) and 51 s (75 k-points) on 16 vCPUs (Intel Xeon).", "r²SCAN single point with band energies, 4 runs (56 atoms, 16 k-points): from 23 s (bands at 15 k-points) to 71 s (bands at 56 k-points) on 16 vCPUs (Intel Xeon), summing to 3.4 min.", "r²SCAN+SOC single point with band energies (56 atoms, 16 k-points, with a search for the band edges over many further k-points): 3.5 min on 16 vCPUs (Intel Xeon).", "Together these used 2.1 vCPU-hours."]}}